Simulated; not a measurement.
{"formula": "Ag6SF5", "space_group": "C2/m", "property": "Bader charges", "method": {"name": "r²SCAN, with Bader's analysis of the density", "program": "our DFT code", "known_error": "In our tests on over 100 crystals, our DFT code's and VASP's mean charges of an element differed by 0.01 e in the median, and by about 0.3 e at most, in perchlorates, where our DFT code's match a calculation with all the electrons."}, "notes": ["Sites are numbered by element in the order of the structure's list, and are given only where an element's atoms differ by 0.05 e or more.", "A Bader charge is not an oxidation state: in a salt it's usually smaller, and in an alloy it also counts how the atoms share the space.", "Our own script averages the atoms' charges, and gives any maximum of the density on a bond between two like atoms of a non-metal or metalloid to those atoms.", "Electrons between the atoms, as in an electride, count as an atom's unless the density has a maximum there."], "structure": {"cell": {"a": 6.249, "b": 11.392, "c": 5.399, "beta": 110.13}, "sites": [["Ag", "4i", 0.2323, 0, 0.7047], ["Ag", "8j", 0.2385, 0.164, 0.2324], ["S", "2a", 0, 0, 0], ["F", "2d", 0, 0.5, 0.5], ["F", "4g", 0, 0.3459, 0], ["F", "4h", 0, 0.2086, 0.5]], "relaxed_in": "r²SCAN", "starting_structure": "a calculated one from the Alexandria database"}, "values": {"mean_charges_e": {"Ag": 0.72, "S": -0.57, "F": -0.75}, "charges_of_unlike_sites_e": {"Ag1": 0.66, "Ag2": 0.75}, "mean_basin_volumes_Å3": {"Ag": 17.1, "S": 17.9, "F": 12.0}}, "ground_state": {"method": "r²SCAN", "program": "our DFT code", "energy_above_hull_meV_per_atom": 17, "magnetic_order": "none"}, "notes_on_the_results": {"notes": ["The remaining notes are on the crystal's structure and ground state.", "The ground state's Fermi level lies about 0.3 eV below a gap of about 0.3 eV, with 1 hole between them for every 12 atoms."]}, "run_times": {"this_property": ["Our DFT code, r²SCAN single point with Bader charges (12 atoms, 576 k-points): 15 s on 16 vCPUs (AMD EPYC)."]}}